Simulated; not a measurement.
{"formula": "InPS4", "space_group": "I-4", "property": "doping limits", "method": {"name": "r²SCAN supercells of the charged native defects, at one k-point, corrected for their size, and set against HSE06's band edges", "program": "VASP 6.6.1, with our DFT code for the band edges and the permittivity, and pydefect 0.10.1 for the correction", "known_error": "Where two crystals' limits differed by 0.75 eV or more, the one with the lower value had reached the higher measured carrier density in 26 of 26 p-type pairs, mostly against three oxides, and 36 of 47 n-type ones, and in wide gaps the limits can be too hopeful by 0.7 eV or more."}, "notes": ["The limits are from vacancies of In, P and S; the vacancy of a whole PS₄ ion; interstitial In, P and S; the antisites S on P, S on In, P on In, In on S, P on S and In on P. Net charges are in brackets, with any spin. With its electrons paired, each is taken at its usual charges, or, if it has none, at growing charges of both signs, up to one that is too great for it, and beyond 4 only as far as its ions' full charges lead. Unpaired electrons are tried where one of those states has a level for them. A listed state needn't be the defect's stable one anywhere in the gap, and at a high charge may include carriers that the host traps beside it. No molecular ion was calculated as an interstitial. The supercell has 48 atoms, and its images lie 11.5 Å apart. There, at one mean-value k-point, away from Γ, VASP relaxed 46 defect structures with PBEsol, and then, with r²SCAN, each defect's best at each charge that it held. A relaxation stops, often at its first step in the second functional, once it is predicted to gain under 4 meV more in the first or 8 meV in the second, and that gain is counted. One that runs out of steps may have up to 50 meV left. The size correction (after Kumagai and Oba) uses a static permittivity of 7.6 to 10.1 by axis.", "A limit is the Fermi level at which the first of these native defects costs nothing, and says nothing of whether a dopant dissolves or is shallow.", "The remaining notes are on the crystal's structure and ground state.", "The gap in r²SCAN is typically 20 to 30% too narrow, by our tests."], "caution": "Some of these results are doubtful; see the notes after them.", "structure": {"cell": {"a": 5.757, "c": 9.043}, "sites": [["In", "2a", 0, 0, 0], ["P", "2c", 0, 0.5, 0.25], ["S", "8g", 0.1953, 0.2688, 0.3693]], "relaxed_in": "r²SCAN", "starting_structure": "a measured one from the Crystallography Open Database"}, "values": {"host_band_gap_eV": 3.5, "p_type_limit_above_valence_band_eV": 0.39, "n_type_limit_below_conduction_band_eV": null, "growth_for_these_limits": "the best for each doping"}, "ground_state": {"method": "r²SCAN", "program": "our DFT code", "energy_above_hull_meV_per_atom": 0, "magnetic_order": "none"}, "notes_on_the_results": {"notes": ["Aligned by the mean electrostatic potential, HSE06's valence-band top lies 0.42 eV below r²SCAN's, and its conduction-band bottom 0.18 eV above r²SCAN's, whose gap is 2.89 eV with the supercell's settings. The chemical potentials are bounded by the crystal's competing phases, calculated in our DFT code with r²SCAN at 0 K. Any lower form of its own formula is ignored.", "p-type limit: 0.39 eV, counted from the valence-band top into the gap. With the Fermi level there, interstitial In (3+) and P on In (2+) cost nothing. This is in the growth that favours p-type doping most, with chemical potentials, counted from the elements at 0 K, of −2.01 eV for In, −0.96 eV for P and 0.00 eV for S, in equilibrium with elemental S.", "In that growth, with the Fermi level at the valence-band top, the formation energies, in the order in which the donors would pin it, are −1.16 eV for interstitial In (3+), −0.78 eV for P on In (2+), −0.17 eV for the S vacancy (2+), −0.05 eV for the PS₄ vacancy (3+), 0.00 eV for interstitial In (2+, spin 1/2), 0.46 eV for In on S (3+), 0.97 eV for interstitial P (5+), 1.00 eV for In on S (5+), 0.81 eV for In on S (4+, spin 1/2), 0.68 eV for S on In (3+), 0.77 eV for S on In (2+, spin 1/2), 1.13 eV for In on S (2+, spin 1/2), 0.61 eV for P on In (+, spin 1/2), 1.42 eV for the PS₄ vacancy (2+, spin 1/2), 0.79 eV for the S vacancy (+, spin 1/2), 0.94 eV for S on In (+), 1.09 eV for interstitial In (+), 1.13 eV for S on P (+) and 1.79 eV for In on S (+). Where a defect costs more at a greater charge, by these energies it never takes that charge with the Fermi level in the gap. For interstitial P (4+) there is only a rough estimate from PBEsol, by which it would pin the Fermi level later. Interstitial In (3+) has 4 S at 2.49 Å.", "n-type limit: not settled, since the whole cell rearranged around the P vacancy (5−) and In on P (4−), which might pin first. The structures that did settle put it at 0.81 eV or more, counted from the conduction-band bottom into the gap. With the Fermi level at that value, the In vacancy (3−) costs nothing. This is with chemical potentials, counted from the elements at 0 K, of −1.79 eV for In, −0.84 eV for P and −0.09 eV for S, in equilibrium with solid In₂S₃ from the Materials Project and solid In₄(P₂S₆)₃ from the Materials Project.", "In that growth, with the Fermi level at the conduction-band bottom, the formation energies, in the order in which the acceptors would pin it, are −2.43 eV for the In vacancy (3−), −1.22 eV for In on P (2−), −0.98 eV for the In vacancy (2−, spin 1/2), −0.56 eV for the S vacancy (2−), −0.23 eV for interstitial S (3−, spin 1/2), −0.12 eV for interstitial S (2−), 0.37 eV for the S vacancy (−, spin 1/2), 0.73 eV for interstitial S (−, spin 1/2), 0.77 eV for P on S (−), 0.80 eV for In on P (−, spin 1/2) and 2.17 eV for In on S (−). For In on S (3−) there is only a rough estimate from PBEsol, by which it would pin the Fermi level later. Around the In vacancy (3−), its 4 nearest S (at first 2.50 Å away) move about 0.05 Å inwards.", "HSE06 often falls short in a gap this wide. DD-RSH-CAM, a hybrid whose exact exchange follows the crystal's screening in r²SCAN, puts the band edges 4.2 eV apart, by our DFT code and without spin–orbit coupling. With its edges in place of HSE06's, the same defects would give a p-type limit of 0.73 eV. In our tests on four oxides and nitrides, published n-type limits lay within about 0.2 eV of DD-RSH-CAM's, and three p-type ones between the two hybrids'.", "The remaining notes are on the crystal's structure and ground state.", "Learned potentials relaxed some other structures of this formula and put them higher, and DFT didn't calculate them, so one may still be lower."]}, "run_times": {"this_property": ["Our DFT code, r²SCAN single point (6 atoms, 4×4×4 k-mesh): 6 s on 4 vCPUs (AMD EPYC).", "Our DFT code, HSE06 single point with band energies (6 atoms, 4×4×4 k-mesh, bands at 1 k-point): 15 s on 16 vCPUs (AMD EPYC).", "Our DFT code, r²SCAN single point with band energies (6 atoms, 5×5×5 k-mesh, bands at 4 k-points): 7 s on 4 vCPUs (AMD EPYC).", "Our DFT code, r²SCAN DFPT Γ-point phonons, permittivity and Born charges with their ground state (6 atoms, 5×5×5 k-mesh, further k-points of its own for the field's response): 17 s on 16 vCPUs (AMD EPYC).", "pydefect, finite-size charge corrections, 76 runs: 2 to 3 s each on 4 vCPUs (AMD EPYC), summing to 2.8 min.", "Our DFT code, r²SCAN DFPT permittivity and Born charges with their ground state (6 atoms, 5×5×5 k-mesh, further k-points of its own for the field's response): 7 s on 16 vCPUs (Intel Xeon).", "Our DFT code, RPA@r²SCAN dielectric matrix at one q-point with its ground state (6 atoms, 4 k-points, 1,345 empty bands, 150 eV screening cutoff): 21 s on 16 vCPUs (AMD EPYC).", "Our DFT code, DD-RSH-CAM single point (6 atoms, 4×4×4 k-mesh): 11 s on 16 vCPUs (AMD EPYC).", "Our DFT code, DD-RSH-CAM's screened stand-in single point with band energies (6 atoms, 4×4×4 k-mesh, bands at 1 k-point): 23 s on 16 vCPUs (AMD EPYC).", "Its runs, timed or not, include those on the perfect crystal, and any on an element, but not those behind its hull of competing phases."]}}